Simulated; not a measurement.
{"formula": "K3Ce2YO6", "space_group": "C2/m", "property": "magnetic ground state among collinear orders", "method": {"name": "r²SCAN+U (U = 1 eV on Ce)", "program": "dft", "known_error": "On oxides and halides of Ce and uranium we have tested it on only two measured magnets, which are too few to give its error."}, "notes": ["The moments are spins alone, and a site's is that within a sphere whose radius is about 0.4 of its atom's shortest bond.", "The electrons with a U may settle in several states, and this is the lowest that a search found in this cell. The moment on Ce is the spin alone, without the orbital moment, which opposes the spin and is usually larger.", "In our tests on UO₂, CeO₂ and CeF₃, the gap in r²SCAN+U was about 1 to 3 eV too narrow (against the measured gaps in Chen and Kaltsoyannis, J. Phys. Chem. C 126, 11426, 2022; Lukens et al., Chemical Science, 2023; and Itoh et al., Journal of Luminescence, 2009)."], "caution": "Some of these results are doubtful; see the notes after them.", "values": {"magnetic_order": "antiferromagnetic", "kind_of_order_is_decided_in_this_method": true, "net_moment_μB_per_formula_unit": 0.0, "site_moments_μB": {"Ce": [0.93, -0.93]}, "list_of_orders": [{"order": "the ground state's order (spins opposed in all of the Ce–Ce pairs at 3.59 Å, half at 6.54 Å and half at 7.47 Å)", "energy_meV_per_magnetic_atom": -0.9}, {"order": "spins opposed in 2/3 of the Ce–Ce pairs at 3.59 Å, 3/4 at 6.54 Å and none at 7.47 Å", "energy_meV_per_magnetic_atom": -0.4}, {"order": "spins opposed in 2/3 of the Ce–Ce pairs at 3.59 Å, half at 6.54 Å and all at 7.47 Å", "energy_meV_per_magnetic_atom": -0.4}, {"order": "spins opposed in 2/3 of the Ce–Ce pairs at 3.59 Å, 1/4 at 6.54 Å and all at 7.47 Å", "energy_meV_per_magnetic_atom": -0.4}, {"order": "parallel spins", "energy_meV_per_magnetic_atom": 0}]}, "structure": {"cell": {"a": 6.222, "b": 10.776, "c": 6.545, "beta": 108.47}, "sites": [["K", "2a", 0, 0, 0], ["K", "4g", 0, 0.3354, 0], ["Ce", "4h", 0, 0.1668, 0.5], ["Y", "2d", 0, 0.5, 0.5], ["O", "4i", 0.2419, 0, 0.6898], ["O", "8j", 0.2241, 0.3393, 0.6902]], "relaxed_in": "r²SCAN+U (U = 1 eV on Ce)", "starting_structure": "a calculated one from the Alexandria database"}, "ground_state": {"method": "r²SCAN+U", "program": "dft", "energy_above_hull_meV_per_atom": 6}, "notes_on_the_results": {"notes": ["By their coarse meshes of k-points, the list's energies can be several meV off.", "The lowest orders that were compared lie within 1 meV per magnetic atom of each other, so in this method the crystal would order only below about 10 K, if at all, unless other pairs of spins couple more strongly.", "Spins are opposed in all of the Ce–Ce pairs at 3.59 Å. The spins form alternating (010) layers, 1.8 to 3.6 Å apart.", "This is the lowest state found from 13 collinear starts. The list's distances and energies, per Ce, are from rougher runs with fewer k-points, on the structure relaxed from parallel spins. With the full k-points, and relaxed only where that promised a gain, this state lies 0.9 meV per Ce below parallel spins. Relaxing this order promised next to no gain, so its structure is the one to which the parallel start relaxed. The list leaves out further states, from −0.4 up."]}}